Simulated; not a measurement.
{"formula": "C16H22Fe3N2O20P4", "space_group": "P-1", "property": "electric field gradients and quadrupole couplings", "method": {"name": "r²SCAN+rVV10", "program": "dft", "known_error": "In our tests on 74 crystals, none a known magnet or with a U, 83 quadrupole couplings lay typically 10% from the measured ones, but small ones can be far off, and in four salts with nearly degenerate d orbitals Fe's Mössbauer splittings were mostly 1.6 to 3 times too large."}, "notes": ["The gradients are for atoms at rest. Vzz is the tensor's principal value of largest size. A coupling is the size of eQVzz/h, for the isotope's tabulated quadrupole moment Q (Stone, IAEA, INDC(NDS)-0833, 2021). A site's number counts its element's sites in the structure's order.", "The gradients are those of the magnetic state, whose order, uneven filling of the orbitals or slight distortion can give a site a gradient or an asymmetry that the structure's symmetry forbids. Where it makes a site's atoms differ, the largest is given. An NQR line leaves out the hyperfine field of that order, which would split it.", "Our tests had no ²H, and no ¹⁴N in a molecule. Where water or a CH₃, NH₃ or NH₄ group turns, a measured coupling is an average, and can be far smaller.", "The remaining notes are on the crystal's structure and ground state.", "Without a U, r²SCAN+rVV10 can turn an insulating salt or complex with moments into a metal.", "r²SCAN+rVV10 can give a metal moments that are too large, or that the real one lacks, and can choose the wrong order."], "caution": "Some of these results are doubtful; see the notes after them.", "values": {"sites": {"N": {"Vzz_1e21_V_per_m2": 1.84, "asymmetry": 0.32, "Vzz_axis": "at 88° to the line to its nearest atom, an H", "isotope": "14N", "quadrupole_coupling_size_MHz": 0.908, "highest_NQR_line_MHz": 0.753}, "H1": {"Vzz_1e21_V_per_m2": 2.6, "asymmetry": 0.06, "isotope": "2H", "quadrupole_coupling_size_MHz": 0.179, "highest_NQR_line_MHz": 0.137}, "H2": {"Vzz_1e21_V_per_m2": 2.84, "asymmetry": 0.05, "isotope": "2H", "quadrupole_coupling_size_MHz": 0.196, "highest_NQR_line_MHz": 0.149}, "H3": {"Vzz_1e21_V_per_m2": 3.24, "asymmetry": 0.17, "isotope": "2H", "quadrupole_coupling_size_MHz": 0.224, "highest_NQR_line_MHz": 0.178}, "H4": {"Vzz_1e21_V_per_m2": 4.33, "asymmetry": 0.09, "isotope": "2H", "quadrupole_coupling_size_MHz": 0.299, "highest_NQR_line_MHz": 0.231}, "H5": {"Vzz_1e21_V_per_m2": 3.01, "asymmetry": 0.14, "isotope": "2H", "quadrupole_coupling_size_MHz": 0.208, "highest_NQR_line_MHz": 0.163}, "H6": {"Vzz_1e21_V_per_m2": 2.66, "asymmetry": 0.03, "isotope": "2H", "quadrupole_coupling_size_MHz": 0.184, "highest_NQR_line_MHz": 0.139}, "H7": {"Vzz_1e21_V_per_m2": 2.7, "asymmetry": 0.09, "isotope": "2H", "quadrupole_coupling_size_MHz": 0.186, "highest_NQR_line_MHz": 0.144}, "H8": {"Vzz_1e21_V_per_m2": 2.77, "asymmetry": 0.05, "isotope": "2H", "quadrupole_coupling_size_MHz": 0.192, "highest_NQR_line_MHz": 0.146}, "H9": {"Vzz_1e21_V_per_m2": 2.65, "asymmetry": 0.05, "isotope": "2H", "quadrupole_coupling_size_MHz": 0.183, "highest_NQR_line_MHz": 0.14}, "H10": {"Vzz_1e21_V_per_m2": 2.67, "asymmetry": 0.15, "isotope": "2H", "quadrupole_coupling_size_MHz": 0.184, "highest_NQR_line_MHz": 0.145}, "H11": {"Vzz_1e21_V_per_m2": 2.62, "asymmetry": 0.14, "isotope": "2H", "quadrupole_coupling_size_MHz": 0.181, "highest_NQR_line_MHz": 0.142}, "Fe1": {"Vzz_1e21_V_per_m2": 13.8, "asymmetry": 0.17}, "Fe2": {"Vzz_1e21_V_per_m2": 12.9, "asymmetry": 0.46}, "C1": {"Vzz_1e21_V_per_m2": -1.43, "asymmetry": 0.77}, "C2": {"Vzz_1e21_V_per_m2": 3.12, "asymmetry": 0.29}, "C3": {"Vzz_1e21_V_per_m2": 3.07, "asymmetry": 0.08}, "C4": {"Vzz_1e21_V_per_m2": 3.87, "asymmetry": 0.08}, "C5": {"Vzz_1e21_V_per_m2": -3.18, "asymmetry": 0.64}, "C6": {"Vzz_1e21_V_per_m2": 3.25, "asymmetry": 0.12}, "C7": {"Vzz_1e21_V_per_m2": 3.26, "asymmetry": 0.44}, "C8": {"Vzz_1e21_V_per_m2": -3.84, "asymmetry": 0.7}, "P1": {"Vzz_1e21_V_per_m2": 1.4, "asymmetry": 0.71}, "P2": {"Vzz_1e21_V_per_m2": 3.1, "asymmetry": 0.46}, "O1": {"Vzz_1e21_V_per_m2": 8.35, "asymmetry": 0.32, "isotope": "17O", "quadrupole_coupling_size_MHz": 5.17, "highest_NQR_line_MHz": 1.52}, "O2": {"Vzz_1e21_V_per_m2": -13.3, "asymmetry": 0.88, "isotope": "17O", "quadrupole_coupling_size_MHz": 8.21, "highest_NQR_line_MHz": 2.21}, "O3": {"Vzz_1e21_V_per_m2": 16.6, "asymmetry": 0.94, "isotope": "17O", "quadrupole_coupling_size_MHz": 10.3, "highest_NQR_line_MHz": 2.75}, "O4": {"Vzz_1e21_V_per_m2": 7.89, "asymmetry": 0.23, "isotope": "17O", "quadrupole_coupling_size_MHz": 4.88, "highest_NQR_line_MHz": 1.45}, "O5": {"Vzz_1e21_V_per_m2": 8.19, "asymmetry": 0.18, "isotope": "17O", "quadrupole_coupling_size_MHz": 5.07, "highest_NQR_line_MHz": 1.51}, "O6": {"Vzz_1e21_V_per_m2": 8.13, "asymmetry": 0.43, "isotope": "17O", "quadrupole_coupling_size_MHz": 5.03, "highest_NQR_line_MHz": 1.46}, "O7": {"Vzz_1e21_V_per_m2": 9.9, "asymmetry": 0.97, "isotope": "17O", "quadrupole_coupling_size_MHz": 6.13, "highest_NQR_line_MHz": 1.63}, "O8": {"Vzz_1e21_V_per_m2": 7.94, "asymmetry": 0.35, "isotope": "17O", "quadrupole_coupling_size_MHz": 4.91, "highest_NQR_line_MHz": 1.44}, "O9": {"Vzz_1e21_V_per_m2": 11.0, "asymmetry": 0.75, "isotope": "17O", "quadrupole_coupling_size_MHz": 6.79, "highest_NQR_line_MHz": 1.87}, "O10": {"Vzz_1e21_V_per_m2": -12.0, "asymmetry": 0.41, "isotope": "17O", "quadrupole_coupling_size_MHz": 7.42, "highest_NQR_line_MHz": 2.16}}}, "structure": {"cell": {"a": 8.831, "b": 8.831, "c": 9.977, "alpha": 102.29, "beta": 109.21, "gamma": 108.56}, "sites": [["N", "2i", 0.4518, 0.6782, 0.9998], ["H", "2i", 0.0101, 0.6579, 0.0719], ["H", "2i", 0.0444, 0.5265, 0.6305], ["H", "2i", 0.1006, 0.8555, 0.5138], ["H", "2i", 0.0878, 0.7879, 0.8632], ["H", "2i", 0.1161, 0.3011, 0.2271], ["H", "2i", 0.1257, 0.5942, 0.2148], ["H", "2i", 0.3035, 0.5114, 0.0728], ["H", "2i", 0.3332, 0.7496, 0.6743], ["H", "2i", 0.4031, 0.1574, 0.0775], ["H", "2i", 0.439, 0.2787, 0.8981], ["H", "2i", 0.485, 0.8762, 0.3905], ["Fe", "1a", 0, 0, 0], ["Fe", "2i", 0.2616, 0.2513, 0.5362], ["C", "2i", 0.0212, 0.6381, 0.1784], ["C", "2i", 0.0845, 0.8111, 0.3029], ["C", "2i", 0.1493, 0.4962, 0.8449], ["C", "2i", 0.162, 0.5681, 0.7343], ["C", "2i", 0.2994, 0.556, 0.979], ["C", "2i", 0.3217, 0.6934, 0.7592], ["C", "2i", 0.4272, 0.4874, 0.4253], ["C", "2i", 0.4676, 0.7475, 0.8948], ["P", "2i", 0.0834, 0.101, 0.7349], ["P", "2i", 0.2833, 0.9654, 0.3014], ["O", "2i", 0.0036, 0.0809, 0.3802], ["O", "2i", 0.0197, 0.2406, 0.1231], ["O", "2i", 0.1319, 0.7869, 0.4451], ["O", "2i", 0.1451, 0.112, 0.8989], ["O", "2i", 0.2298, 0.0152, 0.1645], ["O", "2i", 0.2421, 0.216, 0.716], ["O", "2i", 0.2699, 0.3974, 0.4029], ["O", "2i", 0.3795, 0.1131, 0.4541], ["O", "2i", 0.4047, 0.8713, 0.2896], ["O", "2i", 0.4711, 0.5547, 0.3385]], "relaxed_in": "r²SCAN+rVV10", "starting_structure": "a measured one from the Crystallography Open Database"}, "ground_state": {"method": "r²SCAN+rVV10", "program": "dft", "energy_above_hull_meV_per_atom": 190, "magnetic_order": "ferrimagnetic", "kind_of_order_is_decided_in_this_method": false}, "notes_on_the_results": {"notes": ["By Löwdin's projections, N's p orbital along the axis of Vzz holds 1.19 electrons, and the two across it 1.36 each on average. These counts move charge from anions to cations, so they compare only between sites with like neighbours, and to about 0.03 electron. In our tests an imbalance of under 0.2 electron followed the gradient poorly.", "At H1, H2, H3, H4, H5, H6, H7, H8, H9, H10, H11, Fe1, Fe2, C1, C2, C3, C4, C5, C6, C7, C8, P1, P2, O1, O2, O3, O4, O5, O6, O7, O8, O9 and O10, a coarser mesh of k-points may change the gradient by up to a quarter, or by 0.04 × 10²¹ V/m² where it is small.", "Where the asymmetry is near 1, Vzz's sign and axis say little.", "The remaining notes are on the crystal's structure and ground state.", "The magnetic order is undecided, since the lowest states are too close to rank with confidence.", "The ground state's Fermi level lies less than 0.1 eV above a gap of about 0.4 eV, with 1 electron between them for every 67 atoms."]}, "run_times": {"this_property": ["r²SCAN+rVV10 single point with electric field gradients, 2 runs (67 atoms, spin-polarised): 4.3 min (96 k-points) and 14 min (180 k-points) on 16 vCPUs (AMD EPYC).", "r²SCAN+rVV10 single point (67 atoms, 180 k-points, spin-polarised): 13 min on 16 vCPUs (AMD EPYC).", "Together these used 8.2 vCPU-hours."]}}